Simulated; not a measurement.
{"formula": "YUPt6", "space_group": "P4/mmm", "property": "magnetic ground state among collinear orders", "method": {"name": "r²SCAN", "program": "dft", "known_error": "On compounds of Ce, Yb and the actinides in our tests, it told rightly whether a magnet has a net moment or is an antiferromagnet in 29 of 41, and gave moments to 30 of 43 that have no magnetic order. Its competing phases and elements may have used any of our builds. Put on one zero, their energies agreed within 0.13 meV per atom in nine of ten, but about one magnetic run in fifty ended in another state."}, "notes": ["The moments are spins alone, and a site's is that within a sphere whose radius is about 0.4 of its atom's shortest bond.", "The values with spin–orbit coupling rest on a further run, with no atom moved and the spins started along c. All the others leave it out. A small change in an actinide's spin doesn't show that the coupling matters little.", "The polarisation is averaged over about 0.1 eV.", "A partly filled 5f shell has several states in r²SCAN, and a calculation can end in one that is up to 0.1 eV per atom above the lowest, with another gap and another ranking of the magnetic orders. In our tests, r²SCAN's volumes for metals with moments on uranium ran from 4% too small to 7% too large.", "The moments on uranium are the spins alone, without the orbital moment, which opposes the spin and is usually as large or larger. The real moments on uranium, and their order, may be quite different, and in many such metals they vanish.", "DFT can miss strong correlation in the 5f bands of uranium, so the real states at the Fermi level may be quite different.", "r²SCAN can give a metal moments that are too large, or that the real one lacks, and can choose the wrong order."], "caution": "Some of these results are doubtful; see the notes after them.", "structure": {"cell": {"a": 4.121, "c": 8.234}, "sites": [["Y", "1a", 0, 0, 0], ["U", "1b", 0, 0, 0.5], ["Pt", "1c", 0.5, 0.5, 0], ["Pt", "1d", 0.5, 0.5, 0.5], ["Pt", "4i", 0, 0.5, 0.2522]], "relaxed_in": "r²SCAN", "starting_structure": "a calculated one from the Alexandria database"}, "values": {"magnetic_order": "ferromagnetic", "kind_of_order_is_decided_in_this_method": false, "net_moment_μB_per_formula_unit": 1.6, "magnetisation_T": 0.13, "site_moments_μB": {"U": 1.59}, "spin_polarisation_at_fermi_level_percent": 63, "with_spin_orbit": {"sizes_of_spin_moments_μB": {"U": 1.38}, "net_spin_moment_μB_per_formula_unit": 1.4}, "without_it_on_the_same_k_points": {"sizes_of_spin_moments_μB": {"U": 1.57}, "net_spin_moment_μB_per_formula_unit": 1.55}, "list_of_orders": [{"order": "spins opposed in half of the U–U pairs at 4.12 Å and all at 8.23 Å", "energy_meV_per_magnetic_atom": -14.4}, {"order": "spins opposed in half of the U–U pairs at 4.12 Å and none at 8.23 Å", "energy_meV_per_magnetic_atom": -8.9}, {"order": "parallel spins", "energy_meV_per_magnetic_atom": 0}, {"order": "spins opposed in none of the U–U pairs at 4.12 Å and all at 8.23 Å", "energy_meV_per_magnetic_atom": 0.1}, {"order": "spins opposed in all of the U–U pairs at 4.12 Å and none at 8.23 Å", "energy_meV_per_magnetic_atom": 10.3}]}, "ground_state": {"method": "r²SCAN", "program": "dft", "energy_above_hull_meV_per_atom": 0}, "notes_on_the_results": {"notes": ["By their coarse meshes of k-points, the list's energies can be several meV off.", "The magnetic order is undecided, since the states that were compared may fill their orbitals differently. The values are for the one that ends lowest.", "This is the lowest state found from seven collinear starts. The list's distances and energies, per U, are from rougher runs with fewer k-points, on the structure relaxed from parallel spins. With the two compared states relaxed and with the full k-points, the best other state lies 23 meV per U higher. The list leaves out further states, from +11.0 up.", "The list has an opposed order 14.4 meV per U below parallel spins, and no final run has, so they probably reached different fillings of the orbitals. So the order is in doubt, and the final runs' difference needn't be a coupling of the spins."]}}